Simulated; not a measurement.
{"formula": "PtCuZn6", "space_group": "R-3m", "property": "relaxed structure and formation energy", "method": {"name": "r²SCAN", "program": "dft", "known_error": "On alloys and other crystals with few anions or none in our tests, it missed measured formation enthalpies by 0.05 eV per atom and volumes by 1.5% on average. Its competing phases and elements may have used any of our builds. Put on one zero, their energies agreed within 0.13 meV per atom in nine of ten, but about one magnetic run in fifty ended in another state."}, "notes": ["A learned potential took the relaxation's first steps, and DFT finished it. No distortion of lower symmetry was looked for, except any that an order of spins or orbitals brings, so the crystal may be unstable against one.", "The values with spin–orbit coupling rest on a further run, with no atom moved. All the others leave it out.", "The hull is built from a list of measured and predicted phases of these elements, in the same method. Most of those were relaxed by a learned potential and then loosely by DFT, which in a few left the potential's cell as it was.", "In our tests the cohesive energies of 22 transition metals missed by 0.4 eV per atom on average, and a compound carries its elements' errors in proportion.", "The states at the Fermi level are averaged over about 0.1 eV.", "A label such as Zn1 counts that element's sites, in the structure's order.", "The formation energy is relative to fcc Pt, fcc Cu and hcp Zn.", "Our list of phases has no other structure of this formula, so none was compared."], "caution": "Some of these results are doubtful; see the notes after them.", "structure": {"cell": {"a": 4.254, "c": 20.839}, "sites": [["Pt", "3a", 0, 0, 0], ["Cu", "3b", 0, 0, 0.5], ["Zn", "6c", 0, 0, 0.1276], ["Zn", "6c", 0, 0, 0.2508], ["Zn", "6c", 0, 0, 0.3779]], "relaxed_in": "r²SCAN", "before_relaxation": {"source": "a calculated one from the Alexandria database", "space_group": "R-3m", "cell": {"a": 4.312, "c": 21.261}, "sites": [["Pt", "3a", 0, 0, 0], ["Cu", "3b", 0, 0, 0.5], ["Zn", "6c", 0, 0, 0.1274], ["Zn", "6c", 0, 0, 0.2514], ["Zn", "6c", 0, 0, 0.3774]]}}, "values": {"formation_energy_eV_per_atom": -0.191, "energy_above_hull_meV_per_atom": 86, "cohesive_energy_eV_per_atom": 2.49, "band_gap_eV": 0.0, "states_at_fermi_level_per_eV_per_atom": 0.22, "unenhanced_sommerfeld_coefficient_mJ_per_K2_per_mol_of_atoms": 0.52, "density_g_per_cm3": 9.93, "volume_Å3_per_atom": 13.61, "magnetic_order": "none", "formation_energy_with_spin_orbit_eV_per_atom": -0.182, "band_gap_with_spin_orbit_eV": 0.0, "states_at_fermi_level_with_spin_orbit_per_eV_per_atom": 0.22, "dimensions_of_bonding": 3, "is_polar": false, "nearest_neighbours_Å": {"Cu–Zn": 2.54, "Zn–Zn": 2.57, "Pt–Zn": 2.63}, "neighbours": {"Pt": "14 Zn (6 at 2.63, 2 at 2.66 and 6 at 3.00 Å)", "Cu": "14 Zn (2 at 2.54, 6 at 2.59 and 6 at 3.02 Å)", "Zn1": "10 Zn (4 at 2.57 to 2.63 and 6 at 2.95 to 3.00 Å), 3 Cu at 2.59 Å and 1 Pt at 2.66 Å", "Zn2": "8 Zn at 2.57 to 2.65 Å, 3 Pt at 3.00 Å and 3 Cu at 3.02 Å", "Zn3": "1 Cu at 2.54 Å, 10 Zn (4 at 2.58 to 2.65 and 6 at 3.00 to 3.08 Å) and 3 Pt at 2.63 Å"}, "lowest_mixture_of_other_formulas": [{"formula": "Pt2Zn11", "space_group": "I-43m", "share_of_atoms": 0.455, "formation_energy_eV_per_atom": -0.306, "structure_is_by_analogy": true}, {"formula": "Cu5Zn8", "space_group": "I-43m", "share_of_atoms": 0.325, "formation_energy_eV_per_atom": -0.126, "structure_is_from": "the Materials Project"}, {"formula": "PtZn3", "space_group": "I4/mmm", "share_of_atoms": 0.22, "formation_energy_eV_per_atom": -0.441, "structure_is_from": "the Materials Project"}], "energy_above_that_mixture_meV_per_atom": 86}, "notes_on_the_results": {"notes": ["In a separate calculation of its elastic constants at 0 K, a strain lowered the structure's energy, so it came out mechanically unstable. These values are for it undistorted.", "No lower state came from starting with parallel or opposed spins."]}, "run_times": {"relaxation_and_ground_state": ["The learned potential PET-MAD, first guess at the structure, which DFT may not use (8 atoms): 13 s on 4 vCPUs (AMD EPYC).", "r²SCAN single point, 7 runs: from 8 s (8 atoms, 256 k-points, light settings) to 23 s (16 atoms, 128 k-points, spin-polarised, light settings) on 4 vCPUs (Intel Xeon), summing to 1.8 min.", "r²SCAN single point, 2 runs (16 atoms, 128 k-points, spin-polarised, light settings): 9 to 11 s each on 16 vCPUs (AMD EPYC).", "r²SCAN relaxation (8 atoms, 392 k-points, 4 steps): 20 s on 4 vCPUs (Intel Xeon).", "r²SCAN single point with band energies (8 atoms, 500 k-points, bands at 213 k-points): 9 s on 16 vCPUs (Intel Xeon).", "r²SCAN single point with density of states (8 atoms, 196 k-points, 1,568-point k-mesh for the density of states): 23 s on 4 vCPUs (Intel Xeon).", "r²SCAN+SOC single point with density of states (8 atoms, 196 k-points, 1,568-point k-mesh for the density of states): 20 s on 16 vCPUs (Intel Xeon).", "Together these used 24 vCPU-minutes."]}}